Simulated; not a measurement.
{"formula": "Mg4SnSi", "space_group": "R-3m", "property": "refractive index and optical absorption", "method": {"name": "r²SCAN by independent particles, moved to HSE06's gap, without excitons, local fields, phonons or spin–orbit coupling", "program": "dft", "known_error": "In our tests on 54 crystals with direct gaps over 1.2 eV, it missed the refractive index measured below the gap by 3% on average, while Abbe numbers were about a quarter too high, and absorption near the edge was often only half the measured."}, "notes": ["The remaining notes are on the crystal's structure and ground state.", "With spin–orbit coupling a gap in r²SCAN is usually too narrow, so it needn't be nearer the real one than the gap without."], "caution": "Some of these results are doubtful; see the notes after them.", "structure": {"cell": {"a": 4.636, "c": 22.674}, "sites": [["Mg", "6c", 0, 0, 0.1283], ["Mg", "6c", 0, 0, 0.3788], ["Sn", "3a", 0, 0, 0], ["Si", "3b", 0, 0, 0.5]], "relaxed_in": "r²SCAN", "starting_structure": "a calculated one from the Materials Project"}, "values": {"refractive_index_at_long_wavelengths": 3.79, "electronic_permittivity": 14.4, "refractive_index_at_589_nm": 5.27, "refractive_index_at_589_nm_by_polarisation": {"across c": 5.33, "along c": 5.15}, "birefringence_at_long_wavelengths": 0.022, "birefringence_at_589_nm": 0.183, "abbe_number": null, "onset_of_direct_absorption_at_1_per_μm_eV": 1.53, "onset_above_band_gap_eV": 1.27, "onset_of_direct_absorption_at_10_per_μm_eV": 2.29, "direct_absorption_at_589_nm_per_μm": 1.7, "efficiency_of_an_ideal_solar_cell_0.5_μm_thick_by_direct_absorption_percent": 1.1}, "ground_state": {"method": "r²SCAN", "program": "dft", "energy_above_hull_meV_per_atom": 20, "magnetic_order": "none"}, "notes_on_the_results": {"notes": ["Every transition is moved up by 0.04 eV, which makes the least direct gap 1.02 eV, as in HSE06. The band gap in HSE06 is 0.26 eV, and without phonons nothing is absorbed between the two.", "The transition across r²SCAN's least direct gap, at Γ, is weak: its Kane energy 2|p|²/m is 0.02 eV, as a mean over polarisations (0.03 across c and 0.00 along c). That is summed over the 2 transitions within about 0.03 eV of the lowest. The first transition at that point whose mean Kane energy is 1 eV or more lies 1.14 eV higher.", "Direct absorption that is under 1 per μm, but can still matter in a thick piece, begins at the least direct gap of 1.02 eV.", "Some polarisation reaches 1 per μm at 1.32 eV, and at 1.74 eV all of them do, a spread of 0.42 eV. By axis, it is first reached at 1.74 eV across c and 1.32 eV along c.", "Up to 8 eV, the mean ε₂, smoothed by 0.1 eV, has a peak of 62 at 2.9 eV.", "Light of 589 nm lies above the direct gap, so the index there is the real part of a complex one, which we haven't tested and which can change fast with the wavelength. The mean index rises by 2.2517 from 656 to 486 nm, for an Abbe number of 1.9, which doesn't count, since the crystal absorbs at or near those wavelengths.", "Sunlight (AM1.5G) offers 69.0 mA/cm² above the band gap of 0.26 eV, of which a film 500 nm thick on a mirror, with no reflection at its front, absorbs 29.1 by direct transitions. With only the radiative loss of a perfect absorber with that gap, a film's efficiency would be 1.1%. With so indirect a gap a real film also absorbs with a phonon's help, as silicon does, and could be far more efficient.", "Spin–orbit coupling, which is left out, narrows the least direct gap by 0.14 eV, and may move the onsets by as much. A solar cell's efficiency could be far from this one.", "The onsets share the error of HSE06's gap. In our tests on 27 semiconductors to which it gave under 1 eV, HSE06 missed the measured gap by 0.2 eV on average.", "The remaining notes are on the crystal's structure and ground state.", "In r²SCAN, a gap as narrow as this crystal's is often half the real one, or less."]}, "run_times": {"this_property": ["HSE06 single point with band energies (6 atoms, 108 k-points, bands at 2 k-points): 16 s on 16 vCPUs (AMD EPYC).", "r²SCAN single point with independent-particle optics, 2 runs (6 atoms, 256 k-points): 7 s (1 k-point for the optics, 10 empty bands) and 5.0 min (27 empty bands, k·p interpolation between the k-points) on 4 vCPUs (AMD EPYC).", "Together these used 25 vCPU-minutes."]}}